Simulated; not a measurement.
{"formula": "RbTl3(SeO4)2", "space_group": "P-3m1", "property": "Bader charges", "method": {"name": "r²SCAN, with Bader's analysis of the density", "program": "our DFT code", "known_error": "In our tests on over 100 crystals, our DFT code's and VASP's mean charges of an element differed by 0.01 e in the median, and by about 0.3 e at most, in perchlorates, where our DFT code's match a calculation with all the electrons."}, "notes": ["A Bader charge is not an oxidation state: in a salt it's usually smaller, and in an alloy it also counts how the atoms share the space.", "Our own script averages the atoms' charges, and gives any maximum of the density on a bond between two like atoms of a non-metal or metalloid to those atoms.", "The values leave out spin–orbit coupling.", "The remaining notes are on the crystal's structure and ground state.", "The gap in r²SCAN is typically 20 to 30% too narrow, by our tests.", "With spin–orbit coupling a gap in r²SCAN is usually too narrow, so it needn't be nearer the real one than the gap without."], "structure": {"cell": {"a": 6.117, "c": 8.295}, "sites": [["Rb", "1a", 0, 0, 0], ["Tl", "1b", 0, 0, 0.5], ["Tl", "2d", "1/3", "2/3", 0.199], ["Se", "2d", "1/3", "2/3", 0.6929], ["O", "2d", "1/3", "2/3", 0.4948], ["O", "6i", 0.1869, 0.8131, 0.7616]], "relaxed_in": "r²SCAN", "starting_structure": "a calculated one from the Alexandria database"}, "values": {"mean_charges_e": {"Rb": 0.89, "Tl": 0.83, "Se": 2.95, "O": -1.16}, "mean_basin_volumes_Å3": {"Rb": 24.6, "Tl": 30.7, "Se": 8.3, "O": 16.9}}, "ground_state": {"method": "r²SCAN", "program": "our DFT code", "energy_above_hull_meV_per_atom": 10, "magnetic_order": "none"}, "run_times": {"this_property": ["Our DFT code, r²SCAN single point with Bader charges (14 atoms, 144 k-points): 17 s on 4 vCPUs (Intel Xeon)."]}}